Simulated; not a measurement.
{"formula": "CeAuSn", "space_group": "P6_3mc", "property": "Bader charges", "method": {"name": "r²SCAN, with Bader's analysis of the density", "program": "our DFT code", "known_error": "In our tests on over 100 crystals, our DFT code's and VASP's mean charges of an element differed by 0.01 e in the median, and by about 0.3 e at most, in perchlorates, where our DFT code's match a calculation with all the electrons."}, "notes": ["A Bader charge is not an oxidation state: in a salt it's usually smaller, and in an alloy it also counts how the atoms share the space.", "Our own script averages the atoms' charges, and gives any maximum of the density on a bond between two like atoms of a non-metal or metalloid to those atoms.", "The values leave out spin–orbit coupling.", "The remaining notes are on the crystal's structure and ground state.", "r²SCAN leaves the 4f electron of trivalent Ce at the Fermi level, which can make an insulator a metal. A partly filled 4f shell has several states in r²SCAN, and a calculation can end in one that is up to 0.1 eV per atom above the lowest.", "The ground state's two gaps alone don't show whether spin–orbit coupling has inverted the bands.", "In our tests on intermetallic compounds and pnictides of trivalent Ce, HSE06 closed so narrow a gap in about half, and widened it in most others. So the gap in r²SCAN can be too wide as well as too narrow, and the crystal may be a metal.", "r²SCAN can choose the wrong magnetic order, or give one to a crystal that really has none."], "caution": "The crystal's structure or ground state is in some doubt; see the notes after the results.", "values": {"mean_charges_e": {"Ce": 1.51, "Au": -1.22, "Sn": -0.29}, "mean_basin_volumes_Å3": {"Ce": 21.9, "Au": 27.9, "Sn": 26.4}}, "structure": {"cell": {"a": 4.76, "c": 7.773}, "sites": [["Ce", "2a", 0, 0, 0], ["Au", "2b", "1/3", "2/3", 0.1907], ["Sn", "2b", "1/3", "2/3", 0.7768]], "relaxed_in": "r²SCAN", "starting_structure": "a measured one from the Crystallography Open Database"}, "ground_state": {"method": "r²SCAN", "program": "our DFT code", "energy_above_hull_meV_per_atom": 0, "magnetic_order": "antiferromagnetic", "kind_of_order_is_decided_in_this_method": false}, "notes_on_the_results": {"notes": ["The remaining notes are on the crystal's structure and ground state.", "The magnetic order is undecided, since the states that were compared may fill their orbitals differently."]}, "run_times": {"this_property": ["Our DFT code, r²SCAN single point with Bader charges (12 atoms, 128 k-points, spin-polarised): 4.2 min on 4 vCPUs (AMD EPYC)."]}}